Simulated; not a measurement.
{"formula": "SiC", "crystal": "4H-SiC", "space_group": "P6_3mc", "property": "how much a point defect lowers the lattice thermal conductivity", "of": {"defect": "V on C's site", "site": "2a (0, 0, 0.1874)", "charge": 3, "unpaired_electrons": 0, "guest's_distance_from_that_site_in_r²SCAN_Å": 1.55, "masses_amu": {"V": 50.9, "C": 12.0}, "1e20_per_cm3_as_percent_of_the_atoms": 0.1}, "series": ["Defects on C's site in 4H-SiC, at a charge of +3, as scatterers of heat", "V on C's site in 4H-SiC, at each charge, as a scatterer of heat", "V on C's site in different crystals, at a charge of +3, as a scatterer of heat"], "method": {"programs": "VASP 6.6.1 for the forces, phono3py 4.13 for three-phonon scattering and the Boltzmann equation, FourPhonon 1.3 for four-phonon scattering, and our own scripts for the sum over the three lowest branches, isotope scattering (by Tamura's formula), relaxations, force constants and T-matrix", "steps": ["The defect's spin and starting structure were taken from a separate search of ours in VASP, among several structures. By that search's energies in r²SCAN, set against HSE06's band edges, this is its stable charge for Fermi levels from 0 to 0.82 eV above the valence-band top, in a gap of 3.14 eV.", "It was relaxed in r²SCAN in supercells of 72 and 256 sites, and from r²SCAN's structure in HSE06 and in PBEsol in 72, each at that method's own lattice constants, in a uniform background charge. Since one k-point can distort a defect in the small supercell, r²SCAN relaxed it there with 3 symmetric ones, and the force that one alone then leaves was taken out of the other two methods' relaxations. Its distances and stretching constants are given for the large supercell in r²SCAN, and for the small one in the other two.", "In each of those, force constants were calculated for the guest and its first neighbours, and for any far-moved or spin-bearing atoms and their neighbours, by moves of ±0.02 Å, with symmetry used for equivalent atoms. In r²SCAN's small supercell that was done for the nearest 21 atoms, out to about the second neighbours, and every method takes the outer ones' part from there. HSE06 and PBEsol take the change from the small supercell to the large one from r²SCAN. Further out, to about 8 Å, the change in the force constants comes from the defect's strain and the pure crystal's third-order constants.", "Each phonon's rate of scattering is the T-matrix's, which holds to all orders for one defect in an endless crystal (after Mingo and others, 2010). It's averaged over the defect's orientations, multiplied by the concentration, and added to the phonon's other rates. A rate that is given for a frequency is a weighted mean over the phonons within about 12% of it, each scaled to it as the fourth power (or within about 20% and as the square, for the pure crystal's). So near a sharp resonance it can be far from the rate at that very frequency. Mass and bonds interfere, so their separate parts don't add up to the whole. A resonance here is a frequency at which one scattering channel's phase shift rises through an odd multiple of π/2, where that channel scatters as strongly as it can. It may be sharp or very broad, and is counted only if the shift goes on by at least 0.1π before it falls back. The shifts are found with the crystal's spectrum smoothed over about 0.2% of its highest frequency, so a resonance that needs a sharper feature of that spectrum, such as a flat band's edge, isn't counted. In 200 tests on coarser grids of frequencies and wavevectors, 96% gave the same result within 3%. In the others the lowest resonance moved by up to 60%, or was found on only one grid.", "The pure crystal was relaxed in each method, at 0 K and with no thermal expansion. HSE06's was relaxed in r²SCAN with the hybrid's change in the forces and stress added, as found in a supercell of 72 atoms.", "Its harmonic force constants come from moving each atom by ±0.02 Å, in r²SCAN in a supercell of 256 atoms. HSE06's and PBEsol's are those, plus the method's own difference from r²SCAN in 72 atoms. Each supercell has one k-point, away from Γ, and a cutoff of 420 eV. The dipoles' long-range part has VASP's Born charges in PBEsol, and the electronic permittivity in r²SCAN from our DFT code. It's multiplied by 1.02 in HSE06 and 0.92 in PBEsol, as fitted to their distant force constants.", "Its third- and fourth-order constants were fitted to the forces in small, randomly shaken supercells, in r²SCAN and in PBEsol. HSE06 has no fit of its own. It takes r²SCAN's, with the third order multiplied by 1.03, the ratio of the two methods' cubic forces in one shaken supercell.", "The conductivity is the lattice's alone, with three-phonon, four-phonon and natural isotope scattering, and is a mean over directions unless one is named. Relaxation times were summed over a mesh of 3,703 wavevectors, except in the three lowest branches, which our own script summed over 6,000 distinct ones that crowd towards Γ. There the three- and four-phonon rates are interpolated, with the three-phonon ones near Γ calculated on meshes two and four times as fine. For longer waves than were calculated, both are taken to fall as the square of the frequency. What the full solution of the Boltzmann equation adds to the relaxation times' result was taken from a mesh of 1,125 wavevectors, and the tunnelling between branches was added."], "known_error": "This method missed our pass mark against measurements at 300 K. For 11 impurities that give few free carriers, r²SCAN's added thermal resistivity is typically off by a factor of 1.6, either way, where the mark was 1.5. The worst three are off by 2.5 to 3, and the conductivity itself typically by 22%. Of 21 pairs of their samples that differ clearly, 15 are in the right order. A twelfth impurity gave no result. It's much worse for dopants that give free carriers. For five in Si, 3C-SiC and GaN, the measured added resistivity is typically four times r²SCAN's, and can be far more, probably because the carriers' own scattering is left out. So these values aren't those of a crystal with that many free carriers. The change in the force constants is cut off beyond the nearest atoms, in every method alike. Against r²SCAN's own forces for a frozen sound wave, on ten dopants, that put the bonds' part of the scattering off by about 10% in the middle of the acoustic band, and by a typical factor of 1.5 (2.7 at worst) at the lowest frequencies tested, either way. Against published calculations of 12 defects, r²SCAN's added resistivity is within 40% for nine. For three shallow dopants it's about two to four times smaller than theirs, which we haven't explained."}, "results": {"r²SCAN": {"mean_conductivity_at_300_K_without_free_carriers_W_per_m_K": {"pure": 412, "1e17 per cm³": 409, "1e18 per cm³": 388, "1e19 per cm³": 287, "1e20 per cm³": 137, "1e21 per cm³": 49.4}, "defects_per_cm3_that_lower_it_by": {"a tenth": 1.9e+18, "half": 3.2e+19}, "with_1e20_defects_per_cm3": {"fall_at_300_K_percent": 67, "added_thermal_resistivity_at_300_K_m_K_per_kW": 4.9, "conductivity_at_300_K_with_part_of_the_scattering_W_per_m_K": {"the change of mass alone": 238, "the change of the bonds alone": 150}, "other_conductivities_W_per_m_K": {"across c, at 300 K": {"pure": 438, "with_defects": 137}, "along c, at 300 K": {"pure": 360, "with_defects": 137}, "at 200 K": {"pure": 898, "with_defects": 228}, "at 400 K": {"pure": 260, "with_defects": 102}, "at 600 K": {"pure": 150, "with_defects": 71.9}, "with boundaries that limit free paths to 20 nm, at 300 K": {"pure": 32.1, "with_defects": 20.4}, "with boundaries that limit free paths to 100 nm, at 300 K": {"pure": 93.8, "with_defects": 37.1}, "with boundaries that limit free paths to 1000 nm, at 300 K": {"pure": 233, "with_defects": 61.5}}, "below_which_half_of_the_heat_is_carried_by_relaxation_times_at_300_K": {"frequency_THz": {"pure": 5.1}, "free_path_nm": {"pure": 700}}, "mean_scattering_rates_of_phonons_at_300_K_per_ns": {"2 THz": {"by_the_defects": 0.73, "by_their_mass_alone": 0.15, "by_their_bonds_alone": 0.54, "in_the_pure_crystal": 1.9}, "3 THz": {"by_the_defects": 5.9, "by_their_mass_alone": 0.87, "by_their_bonds_alone": 3.9, "in_the_pure_crystal": 6.6}, "4 THz": {"by_the_defects": 76, "by_their_mass_alone": 3.5, "by_their_bonds_alone": 26, "in_the_pure_crystal": 6.6}, "6 THz": {"by_the_defects": 150, "by_their_mass_alone": 40, "by_their_bonds_alone": 150, "in_the_pure_crystal": 22}, "8 THz": {"by_the_defects": 250, "by_their_mass_alone": 110, "by_their_bonds_alone": 180, "in_the_pure_crystal": 30}, "12 THz": {"by_the_defects": 220, "by_their_mass_alone": 45, "by_their_bonds_alone": 230, "in_the_pure_crystal": 100}}}, "lowest_resonance": {"frequency_THz": 4.6}, "the_guest's_neighbours": [{"to": "3 C", "distance_Å": 2.01, "stretching_constant_eV_per_Å2": 9.9}, {"to": "3 Si", "distance_Å": 2.27, "stretching_constant_eV_per_Å2": 13.5}, {"to": "1 Si", "distance_Å": 3.44, "stretching_constant_eV_per_Å2": -1.5}], "C's_neighbours_in_the_pure_crystal": [{"to": "4 Si", "distance_Å": 1.89, "stretching_constant_eV_per_Å2": 10.1}], "principal_stiffnesses_against_moving_that_atom_alone_eV_per_Å2": {"V": [25.2, 31.2, 31.4], "C in the pure crystal": [25.3, 25.3, 25.5]}}, "HSE06": {"mean_conductivity_at_300_K_without_free_carriers_W_per_m_K": {"pure": 454, "1e17 per cm³": 450, "1e18 per cm³": 424, "1e19 per cm³": 307, "1e20 per cm³": 143, "1e21 per cm³": 51.2}, "defects_per_cm3_that_lower_it_by": {"a tenth": 1.7e+18, "half": 2.8e+19}, "with_1e20_defects_per_cm3": {"fall_at_300_K_percent": 69, "added_thermal_resistivity_at_300_K_m_K_per_kW": 4.8, "conductivity_at_300_K_with_part_of_the_scattering_W_per_m_K": {"the change of mass alone": 255, "the change of the bonds alone": 155}, "other_conductivities_W_per_m_K": {"across c, at 300 K": {"pure": 482, "with_defects": 142}, "along c, at 300 K": {"pure": 396, "with_defects": 143}, "at 200 K": {"pure": 973, "with_defects": 233}, "at 400 K": {"pure": 287, "with_defects": 107}, "at 600 K": {"pure": 165, "with_defects": 76.0}, "with boundaries that limit free paths to 20 nm, at 300 K": {"pure": 33.0, "with_defects": 20.9}, "with boundaries that limit free paths to 100 nm, at 300 K": {"pure": 98.2, "with_defects": 38.3}, "with boundaries that limit free paths to 1000 nm, at 300 K": {"pure": 251, "with_defects": 63.1}}, "below_which_half_of_the_heat_is_carried_by_relaxation_times_at_300_K": {"frequency_THz": {"pure": 5.1}, "free_path_nm": {"pure": 820}}, "mean_scattering_rates_of_phonons_at_300_K_per_ns": {"2 THz": {"by_the_defects": 0.74, "by_their_mass_alone": 0.15, "by_their_bonds_alone": 0.54, "in_the_pure_crystal": 1.8}, "3 THz": {"by_the_defects": 6.6, "by_their_mass_alone": 0.87, "by_their_bonds_alone": 4.2, "in_the_pure_crystal": 6.0}, "4 THz": {"by_the_defects": 130, "by_their_mass_alone": 3.5, "by_their_bonds_alone": 35, "in_the_pure_crystal": 5.9}, "6 THz": {"by_the_defects": 140, "by_their_mass_alone": 41, "by_their_bonds_alone": 130, "in_the_pure_crystal": 20}, "8 THz": {"by_the_defects": 250, "by_their_mass_alone": 110, "by_their_bonds_alone": 190, "in_the_pure_crystal": 30}, "12 THz": {"by_the_defects": 220, "by_their_mass_alone": 44, "by_their_bonds_alone": 230, "in_the_pure_crystal": 91}}}, "lowest_resonance": {"frequency_THz": 4.4}, "the_guest's_neighbours": [{"to": "1 C", "distance_Å": 1.99, "stretching_constant_eV_per_Å2": 10.7}, {"to": "2 C", "distance_Å": 2.01, "stretching_constant_eV_per_Å2": 10.0}, {"to": "3 Si", "distance_Å": 2.26, "stretching_constant_eV_per_Å2": 13.9}, {"to": "1 Si"}], "C's_neighbours_in_the_pure_crystal": [{"to": "4 Si", "distance_Å": 1.88, "stretching_constant_eV_per_Å2": 10.6}], "principal_stiffnesses_against_moving_that_atom_alone_eV_per_Å2": {"V": [25.4, 31.5, 31.5], "C in the pure crystal": [26.1, 26.1, 26.2]}}, "PBEsol": {"mean_conductivity_at_300_K_without_free_carriers_W_per_m_K": {"pure": 415, "1e17 per cm³": 411, "1e18 per cm³": 385, "1e19 per cm³": 275, "1e20 per cm³": 123, "1e21 per cm³": 43.1}, "defects_per_cm3_that_lower_it_by": {"a tenth": 1.5e+18, "half": 2.6e+19}, "with_1e20_defects_per_cm3": {"fall_at_300_K_percent": 70, "added_thermal_resistivity_at_300_K_m_K_per_kW": 5.7, "conductivity_at_300_K_with_part_of_the_scattering_W_per_m_K": {"the change of mass alone": 235, "the change of the bonds alone": 132}, "other_conductivities_W_per_m_K": {"across c, at 300 K": {"pure": 440, "with_defects": 123}, "along c, at 300 K": {"pure": 363, "with_defects": 124}, "at 200 K": {"pure": 888, "with_defects": 197}, "at 400 K": {"pure": 262, "with_defects": 93.9}, "at 600 K": {"pure": 151, "with_defects": 67.5}, "with boundaries that limit free paths to 20 nm, at 300 K": {"pure": 31.6, "with_defects": 20.0}, "with boundaries that limit free paths to 100 nm, at 300 K": {"pure": 92.0, "with_defects": 35.8}, "with boundaries that limit free paths to 1000 nm, at 300 K": {"pure": 230, "with_defects": 57.3}}, "below_which_half_of_the_heat_is_carried_by_relaxation_times_at_300_K": {"frequency_THz": {"pure": 4.9}, "free_path_nm": {"pure": 850}}, "mean_scattering_rates_of_phonons_at_300_K_per_ns": {"2 THz": {"by_their_mass_alone": 0.17, "by_their_bonds_alone": 0.87, "in_the_pure_crystal": 2.2}, "3 THz": {"by_the_defects": 13, "by_their_mass_alone": 1.0, "by_their_bonds_alone": 7.8, "in_the_pure_crystal": 6.0}, "4 THz": {"by_the_defects": 230, "by_their_mass_alone": 4.3, "by_their_bonds_alone": 95, "in_the_pure_crystal": 5.8}, "6 THz": {"by_the_defects": 180, "by_their_mass_alone": 55, "by_their_bonds_alone": 150, "in_the_pure_crystal": 23}, "8 THz": {"by_the_defects": 220, "by_their_mass_alone": 89, "by_their_bonds_alone": 190, "in_the_pure_crystal": 35}, "12 THz": {"by_the_defects": 230, "by_their_mass_alone": 42, "by_their_bonds_alone": 230, "in_the_pure_crystal": 100}}}, "lowest_resonance": {"frequency_THz": 4.1}, "the_guest's_neighbours": [{"to": "3 C", "distance_Å": 1.99, "stretching_constant_eV_per_Å2": 10.4}, {"to": "3 Si", "distance_Å": 2.27, "stretching_constant_eV_per_Å2": 12.7}, {"to": "3 Si", "distance_Å": 2.5, "stretching_constant_eV_per_Å2": 6.8}, {"to": "1 Si", "distance_Å": 3.46, "stretching_constant_eV_per_Å2": -1.5}], "C's_neighbours_in_the_pure_crystal": [{"to": "4 Si", "distance_Å": 1.89, "stretching_constant_eV_per_Å2": 10.2}], "principal_stiffnesses_against_moving_that_atom_alone_eV_per_Å2": {"V": [25.4, 30.4, 30.4], "C in the pure crystal": [24.3, 24.3, 24.3]}}}, "structure": {"host": {"cell_in_Å": {"r²SCAN": {"a": 3.076, "c": 10.071}, "HSE06": {"a": 3.069, "c": 10.048}, "PBEsol": {"a": 3.079, "c": 10.08}}, "sites_in_r²SCAN": [["Si", "2a", 0.0, 0.0, 0.0], ["Si", "2b", 0.3333, 0.6667, 0.25], ["C", "2a", 0.0, 0.0, 0.1874], ["C", "2b", 0.3333, 0.6667, 0.4381]], "starting_structure": "a calculated one from the Alexandria database"}, "the_guest's_place_in_r²SCAN_as_fractions_of_the_cell": [0.727, 0.274, 0.136], "nearby_atoms_in_r²SCAN_in_Å_from_the_guest_with_x_along_a_and_y_in_the_plane_of_a_and_b": [["V", 0.0, 0.0, 0.0], ["C", -0.28, 1.92, 0.51], ["C", -0.28, 0.16, -1.98], ["C", -1.81, -0.72, 0.51], ["Si", 1.41, 1.19, 1.31], ["Si", -0.33, -1.82, 1.31], ["Si", 1.42, -0.82, -1.58], ["Si", -0.29, 2.04, -1.46], ["Si", -1.91, -0.78, -1.46], ["Si", -1.91, 1.1, 1.23]]}, "notes": {"on all the methods": ["These values are for this defect alone, spread at random, with no clusters or precipitates. The higher concentrations may be far more than the crystal can dissolve.", "A charged defect comes with free carriers or with other defects that balance its charge, and their own scattering is left out, as is any heat that carriers conduct. For a shallow dopant, the free carriers can scatter more than the dopant does.", "The charge's pull on the ions is included only within the supercell. In 16 tests in r²SCAN, carrying it on to 11 Å by Coulomb's law typically raised the added resistivity by about 10% (from −4 to +21%), so it's probably a little low here, unless other charges screen that pull. The rates at the lowest frequencies typically rose by half, and at most nearly threefold, while some others fell. In 56 more tests it moved the lowest resonance by over 10% in about a tenth, and at most by a factor of two.", "In r²SCAN the guest has moved 1.6 Å off the site of the C that it replaces, so it isn't a plain substitution, and is more like an interstitial beside a vacancy.", "Spin–orbit coupling is left out.", "In r²SCAN, the added resistivity at 1e20 per cm³ changes by 3.6% without the finest mesh of wavevectors, by relaxation times, and by 0.99% if the second neighbours' own force constants come from the strain alone.", "In the small supercell, one k-point leaves a force of up to 0.18 eV/Å in r²SCAN on the structure that was relaxed with several. So the defect feels its periodic images strongly there, and the other methods' differences from r²SCAN are less sure.", "The pure crystal's own force constants and scattering rates were calculated once beforehand, in 392 core-hours, which the runs below leave out.", "VASP prints its BRMIX warning once in a charged cell's first, rough run, since that starts from neutral atoms' density. That one is harmless."]}, "run_times": ["r²SCAN relaxation in VASP, 2 runs (72 to 256 atoms): 408 to 1,560 s each on 32 vCPUs (AMD EPYC).", "r²SCAN relaxation in VASP (72 atoms): 70 s on 16 vCPUs (AMD EPYC).", "r²SCAN force constants in VASP, 2 runs (72 atoms): 594 to 4,781 s each on 16 vCPUs (AMD EPYC).", "the change in the force constants, and the supercell's stability, 4 runs: 2 to 3 s each on 4 vCPUs (AMD EPYC, Intel Xeon).", "r²SCAN force constants in VASP, 6 runs (256 atoms): 1,733 to 2,777 s each on 32 vCPUs (AMD EPYC).", "the T-matrix, and the Boltzmann equation in phono3py, 3 runs: 241 to 378 s each on 16 vCPUs (AMD EPYC).", "the scattering's phase shifts, for any resonances, 3 runs: 58 to 81 s each on 16 vCPUs (AMD EPYC, Intel Xeon).", "HSE06 relaxation in VASP (72 atoms): 317 s on 16 vCPUs (AMD EPYC).", "HSE06 force constants in VASP, 2 runs (72 atoms): 451 to 1,893 s each on 16 vCPUs (AMD EPYC, Intel Xeon).", "PBEsol relaxation in VASP (72 atoms): 113 s on 16 vCPUs (AMD EPYC).", "PBEsol force constants in VASP (72 atoms): 553 s on 16 vCPUs (AMD EPYC)."]}